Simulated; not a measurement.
{"property": "core-level binding energies and their shifts (XPS)", "surface": "amorphous SiO₂ with 4.1 OH per nm²", "species": "What this step leaves on the surface.", "step": "Later ligand exchange, on amorphous SiO₂ with 4.1 OH per nm²: first Sn(NMe₂)₄ binds at O–H and loses NMe₂ as HNMe₂; and in this step the grafted group loses NMe₂ as HNMe₂ to another O–H", "equation": "O–H* + O–Sn(NMe₂)₃* → (O)₂Sn(NMe₂)₂* + HNMe₂", "notation": "A star marks what is bound to the surface. The atoms before a grafted atom count the surface's hydrogens that its ligands have taken, and it may be bonded to more. NMe₂ is dimethylamido.", "molecules": ["Sn(NMe₂)₄, tetrakis(dimethylamido)tin (TDMASn)", "HNMe₂, dimethylamine"], "structure_from": "r²SCAN+rVV10 in our DFT code relaxed it, after a search with a learned potential. In that functional the step's energy is +0.37 eV, where a negative one is downhill. That doesn't show that the step occurs, and the product may have lower forms.", "series": ["Core levels after a step on several surfaces: first Sn(NMe₂)₄ binds at X–H and loses NMe₂ as HNMe₂; and in this step the grafted group loses NMe₂ as HNMe₂ to another X–H, changing the surface", "Core levels after a step on amorphous SiO₂ with 4.1 OH per nm²: first M(NMe₂)₄ binds at O–H and loses NMe₂ as HNMe₂; and in this step the grafted group loses NMe₂ as HNMe₂ to another O–H, changing the central atom M", "Core levels after a step on amorphous SiO₂ with 4.1 OH per nm²: first SnL₄ binds at O–H and loses L as HL; and in this step the grafted group loses L as HL to another O–H, changing the ligand L", "Core levels after a step on amorphous SiO₂ with 4.1 OH per nm²: first a precursor of Sn binds at O–H and loses NMe₂ as HNMe₂; and in this step the grafted group loses NMe₂ as HNMe₂ to another O–H, changing the rest of the precursor", "Core levels after a step on amorphous SiO₂ with 4.1 OH per nm²: Sn(NMe₂)₄ loses one NMe₂ after another, the first as it arrives from the gas, changing the number of ligands already lost"], "slab": "The slab was cut from a glass that the learned potential PET-MAD-S 1.6 quenched from the melt, and that r²SCAN+rVV10 relaxed to zero stress. Its lower part is held, and the cut bonds there are capped with H or OH. That potential chose which silanols to condense, and annealed the top, and r²SCAN+rVV10 then chose among several forms. Here its cell has 60 O, 29 Si, 22 H, Sn, 4 C and 2 N in all, on 1.45 nm², which makes 0.69 of the added species per nm². This is one patch of 1.5 nm² of one glass, whose sites differ from each other and from other patches'. It has strained small rings, and hollows about 5 Å deep. The clean face is metastable, as a rearranged form of a slab of 101 atoms lies about 1.6 eV lower in r²SCAN+rVV10.", "definition": "A binding energy is the energy that takes one electron out of that atom's core shell, with the other electrons relaxed and the nuclei held, as in the main line of an X-ray photoelectron spectrum (XPS). It counts from the clean face's vacuum level, with the substrate's own lines held where they are on the clean face, as spectra are aligned in practice. A measured spectrum counts from the sample's Fermi level, and so lies several eV lower, so it's the distances between the lines here, the substrate's included, that compare with one. A shift is this line less the other, so that a positive one is a higher binding energy. Its initial-state part is the change in the depth of the shell's Kohn–Sham level without a hole, and its final-state part is the rest, which is negative where the hole is better screened. Satellites, multiplets and vibrations are left out.", "method": "Plane-wave PAW DFT in VASP 6.6.1, in r²SCAN, HSE06 and PBEsol, all on that one structure, with a cutoff of 450 eV, real-space projectors, Gaussian smearing of 0.05 eV, the Γ point, and the Coulomb kernel cut off across the vacuum. The PAW files are O, Si_GW, H, Sn_d, C and N_GW. Each energy is the difference of two self-consistent total energies, with and without the hole (ΔSCF). The hole is spherical and has no spin, and the rest of the core is frozen. The runs have no spin. The electron leaves the slab. Our own classical correction turns the thin slab, with a hole in every cell, into a thick solid with one hole. It treats the hole as a charge in a layered dielectric (after Komsa and Pasquarello, Phys. Rev. Lett. 110, 095505, 2013), whose permittivity is the slab's own answer to a field in r²SCAN. With a hole the bands' fillings are held, with few or no empty bands, so VASP's warnings of too few bands and of their order are expected. The energy is minimised until a step gains under 3 meV, or for at most 16 steps (twice, if those still gain over 30), in PBEsol from the ground state's orbitals, and then in each other functional from the last one's. That aims at the state which grows out of the ground state, though where the hole pulls an empty level down, electrons can drift into it. Charges are Bader's, from critic2, and count the hole's own. They're only a rough guide to a shift, since a hole makes its atom's basin swell, and the border between two atoms of one element moves easily. So a species' gain of Bader electrons overstates what the hole draws from the slab, most of all where its atom is bonded to the surface. A bond here is a distance within about 0.4 Å of the sum of two covalent radii.", "scale": "The calculation gives only differences, so each functional is made to match one measured line of each element, which no shift depends on: Sn 3d5/2 at 484.9 eV from the Fermi level in white tin (as given by the X-Ray Data Booklet), with HSE06 made to match r²SCAN on SnMe4 gas instead; N 1s at 405.52 eV in NH3 gas (as given by Jana and Herbert, 2023); C 1s at 290.84 eV in CH4 gas (as given by Wang and Chong, 2025); O 1s at 539.9 eV in H2O gas (as given by Ozaki et al., 2016); Si 2p3/2 at 107.1 eV in SiH4 gas (our estimate from the 107.3 eV that Ozaki et al., 2016 give for Si 2p, which we take for the doublet's centre). ", "known_errors": "Our lab check was on OH, water and small molecules on oxides, half of them on TiO₂. r²SCAN missed 14 measured shifts between two lines of one element in one sample by 0.30 eV on average, or 11% of their mean size (HSE06 by 0.31 eV and PBEsol by 0.29 eV), and by 1.1 at most, and had the right sign in 14 of the 14 of 0.2 eV or more. It missed 4 distances between lines of unlike elements by 0.34 eV on average, or 0.16% (HSE06 by 0.26 eV and PBEsol by 0.53 eV), and by 0.5 at most. That met our own marks. It had no case like this one, with such a species on this sort of substrate, so these values' errors may be larger. The scale of Sn is set in a metallic crystal, and carries over to other materials less well. On such scales r²SCAN's binding energies of gases were off from measurements by -0.1 to +0.1 eV for Sn, -1.2 to -0.3 eV for Ti, -1.1 to -0.3 eV for Cr, +0.3 to +0.4 eV for Fe and +0.2 to +0.9 eV for Co (at most 0.3%), and no other element was tested. A distance between such a line and another element's has that error too, and shifts between like compounds should be surer. On the molecules by which we chose the PAW files, r²SCAN's shifts differed on average from those of all-electron PySCF, whose whole core relaxes, by 0.03 eV for Sn (1%; 5 molecules; 0.17 eV in the final-state part alone), 0.04 eV for N (1%; 8 molecules; 0.02 eV in the final-state part alone), 0.05 eV for C (1%; 10 molecules; 0.03 eV in the final-state part alone), 0.03 eV for O (2%; 8 molecules; 0.05 eV in the final-state part alone) and 0.18 eV for Si (7%; 6 molecules; 0.11 eV in the final-state part alone). In tests on a few insulators and semiconductors, a line moved by 0.03 eV on average and 0.16 at most with the holes twice as far apart, at the same coverage (21 holes, in PBEsol); by 0.03 eV on average and 0.10 at most with a thicker slab (9 holes, in PBEsol); by 0.01 eV on average and 0.08 at most with a finer k-mesh (15 holes, in PBEsol); by 0.03 eV on average and 0.13 at most with a cutoff of 600 eV and exact projectors (9 holes, in r²SCAN). Between our thin slabs of one compound, the distance of the substrate's own lines from each other varies by up to about 0.4 eV (0.7 in SrTiO₃). No shift of a surface species from a free molecule was checked against measurements, and such a one also has the error of the face's vacuum level. The lines are for this coverage, and include the field of the species in the other cells. In three PBEsol tests outside metals, a quarter of the coverage moved a line by 0.14 to 0.37 eV, or 14 to 27% of the species' change to the vacuum level. A line also depends on its structure: bonds 0.02 Å shorter moved one molecule's Hf 4f by 0.22 eV.", "substrate": {"about": "Its own lines are of a hole on one atom near the clean slab's middle, which is only 5 Å under its outermost atoms, moved by their initial-state shifts to the mean of that element's atoms there.", "binding_energy_eV": {"Si 2p3/2": {"r²SCAN": 108.86, "HSE06": 108.91, "PBEsol": 108.59}, "O 1s": {"r²SCAN": 538.2, "HSE06": 538.17, "PBEsol": 538.16}}, "standard_deviation_of_those_atoms'_levels_in_r²SCAN_eV": {"Si": 0.18, "O": 0.16}, "electronic_permittivity_in_the_slab's_middle_in_r²SCAN": 2.3, "change_of_the_vacuum_level_from_the_clean_face's_in_r²SCAN_eV": -0.76}, "lines": [{"line": "Sn 3d5/2", "atom": "Sn1", "which_is": "Sn in C4H12N2Sn, bonded to 2 N, and to 2 O of the surface", "atoms_like_it_with_itself": 1, "bond_lengths_ang": {"N": [2.02, 2.05], "surface O": [1.96, 2.01]}, "height_over_the_clean_face's_outermost_heavy_atom_ang": 0.8, "binding_energy_eV": {"r²SCAN": 493.24, "HSE06": 493.39, "PBEsol": 493.01}, "shifts": [{"from": "free Sn(NMe2)4's Sn bonded to 4 N", "eV": {"r²SCAN": 1.76, "HSE06": 1.81, "PBEsol": 1.68}, "initial-state_part_in_r²SCAN_eV": 2.12, "final-state_part_in_r²SCAN_eV": -0.36}], "in_r²SCAN": {"bader_charge_without_and_with_the_hole_e": [2.23, 2.46], "species'_gain_of_bader_electrons_with_the_hole": 0.28, "correction_for_the_hole's_images_already_included_eV": 2.48}}, {"line": "N 1s", "atom": "N2", "which_is": "N in C4H12N2Sn, bonded to 2 C and Sn", "atoms_like_it_with_itself": 1, "bond_lengths_ang": {"C": [1.46, 1.46], "Sn": [2.02]}, "height_over_the_clean_face's_outermost_heavy_atom_ang": 2.3, "binding_energy_eV": {"r²SCAN": 404.31, "HSE06": 404.41, "PBEsol": 404.45}, "shifts": [{"from": "free Sn(NMe2)4's N bonded to 2 C and Sn", "eV": {"r²SCAN": 0.93, "HSE06": 0.96, "PBEsol": 0.9}, "initial-state_part_in_r²SCAN_eV": 1.47, "final-state_part_in_r²SCAN_eV": -0.54}], "in_r²SCAN": {"bader_charge_without_and_with_the_hole_e": [-1.22, -1.15], "species'_gain_of_bader_electrons_with_the_hole": 0.18, "correction_for_the_hole's_images_already_included_eV": 2.55}}, {"line": "N 1s", "atom": "N3", "which_is": "N in C4H12N2Sn, bonded to 2 C and Sn", "atoms_like_it_with_itself": 1, "bond_lengths_ang": {"C": [1.47, 1.48], "Sn": [2.05]}, "hydrogen_bonds": ["accepted from O, 1.73 Å from the H"], "height_over_the_clean_face's_outermost_heavy_atom_ang": 1.3, "binding_energy_eV": {"r²SCAN": 404.9, "HSE06": 405.0, "PBEsol": 405.06}, "shifts": [{"from": "free Sn(NMe2)4's N bonded to 2 C and Sn", "eV": {"r²SCAN": 1.52, "HSE06": 1.56, "PBEsol": 1.52}, "initial-state_part_in_r²SCAN_eV": 2.08, "final-state_part_in_r²SCAN_eV": -0.56}], "in_r²SCAN": {"bader_charge_without_and_with_the_hole_e": [-1.23, -1.16], "species'_gain_of_bader_electrons_with_the_hole": 0.19, "correction_for_the_hole's_images_already_included_eV": 2.52}}, {"line": "C 1s", "atom": "C4", "which_is": "C in C4H12N2Sn, bonded to 3 H and N", "atoms_like_it_with_itself": 4, "bond_lengths_ang": {"H": [1.09, 1.1, 1.1], "N": [1.46]}, "height_over_the_clean_face's_outermost_heavy_atom_ang": 2.8, "binding_energy_eV": {"r²SCAN": 291.64, "HSE06": 291.67, "PBEsol": 291.59}, "shifts": [{"from": "free Sn(NMe2)4's C bonded to 3 H and N", "eV": {"r²SCAN": 0.67, "HSE06": 0.69, "PBEsol": 0.65}, "initial-state_part_in_r²SCAN_eV": 1.11, "final-state_part_in_r²SCAN_eV": -0.44}], "in_r²SCAN": {"bader_charge_without_and_with_the_hole_e": [0.38, -0.77], "species'_gain_of_bader_electrons_with_the_hole": 0.12, "range_of_the_like_atoms'_initial-state_shifts_from_this_one_eV": [-0.12, 0.18], "correction_for_the_hole's_images_already_included_eV": 2.61}}, {"line": "O 1s", "atom": "O5", "which_is": "surface O bonded to Si, and to Sn of the species", "atoms_like_it_with_itself": 2, "bond_lengths_ang": {"Si": [1.61], "species Sn": [1.96]}, "height_over_the_clean_face's_outermost_heavy_atom_ang": -0.2, "binding_energy_eV": {"r²SCAN": 537.44, "HSE06": 537.44, "PBEsol": 537.45}, "shifts": [{"from": "the substrate's own line", "eV": {"r²SCAN": -0.77, "HSE06": -0.73, "PBEsol": -0.71}, "initial-state_part_in_r²SCAN_eV": -0.24, "final-state_part_in_r²SCAN_eV": -0.53}], "in_r²SCAN": {"bader_charge_without_and_with_the_hole_e": [-1.45, -0.83], "range_of_the_like_atoms'_initial-state_shifts_from_this_one_eV": [0.0, 0.15], "correction_for_the_hole's_images_already_included_eV": 2.39}}], "agreement_of_the_functionals": {"shifts_whose_sign_they_agree_on": 5, "shifts_whose_sign_they_disagree_on": 0, "their_mean_span": "0.07 eV, or 6% of the shifts' mean size"}, "clean_face's_top_atoms'_binding_energies_in_r²SCAN_eV": ["O bonded to H and Si, 0.0 Å deep: 537.80", "O bonded to H and Si, 0.4 Å deep: 538.92", "O bonded to 2 Si, 2.8 Å deep: 538.15"], "structure": {"about": "In Å, with z along the outward normal. The atoms with lines are numbered, and the rest of the species and the slab's nearest atoms follow.", "cell_ang": [[12.048, 0.0, 0.0], [-0.184, 12.041, 0.0], [0.0, 0.0, 24.0]], "atoms": ["Sn1 0.00 0.00 0.00", "N2 -0.45 1.20 1.57", "N3 0.64 -1.87 0.54", "C4 -1.84 1.07 2.01", "O5 1.53 0.68 -1.02", "C -0.07 2.60 1.40", "H -0.12 3.09 2.38", "H 0.95 2.68 1.04", "H -0.73 3.15 0.72", "H -1.95 1.54 2.99", "H -2.12 0.02 2.11", "H -2.56 1.55 1.32", "C -0.24 -2.58 1.48", "C 2.00 -1.73 1.11", "H -0.28 -2.11 2.46", "H 0.16 -3.60 1.61", "H -1.24 -2.66 1.06", "H 2.64 -1.18 0.43", "H 2.41 -2.73 1.25", "H 1.99 -1.23 2.09", "Si 1.42 1.90 -2.07", "H 1.08 -3.10 -0.58", "O -1.41 0.30 -1.40", "O -2.50 -1.94 -0.82", "O 2.37 3.12 -1.54", "O -0.10 2.44 -2.17", "O 1.91 1.43 -3.57", "O 1.35 -3.90 -1.12", "H -2.39 -0.99 -1.07", "O -2.66 2.60 -1.54", "Si -1.54 1.68 -2.24", "H -2.77 3.53 -1.78", "Si -2.44 -2.89 -2.11", "O -1.08 -3.79 -2.16"]}, "run_times": ["the ground state of a slab in VASP, in PBEsol and then r²SCAN and then HSE06, with its answer to a field (118 atoms): 1,788 s on 16 vCPUs (AMD EPYC).", "a core hole of a slab in VASP, in PBEsol and then r²SCAN and then HSE06, 5 runs (118 atoms): 436 to 751 s each on 16 vCPUs (AMD EPYC, Intel Xeon)."]}